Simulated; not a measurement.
{"formula": "Ag2InAlO4", "space_group": "P-3m1", "property": "electronic permittivity and Born charges", "method": {"name": "HSE06 perturbation theory, with the ions held, on the structure from r²SCAN", "program": "dft", "known_error": "In our tests of HSE06 on 19 crystals without moments, the electronic permittivity was typically 2% from the measured one, and at worst 35% too low."}, "notes": ["The indices and the reflectance, at normal incidence, hold well below the gap and above the vibrations, and the polarisability is by Clausius and Mossotti's relation. A single permittivity is a mean over directions, and the single index and the reflectance follow from the mean electronic permittivity. The principal indices are listed lowest first, and the birefringence is their spread.", "Tensors have x along a and y in the plane of a and b, and a Born tensor is that of the atom at its site's listed position, with a row for each direction of the field. An element's sites are numbered in the structure's order.", "The structure's stability wasn't tested in HSE06.", "The remaining notes are on the crystal's structure and ground state.", "r²SCAN puts Cu's and Ag's filled d levels too high, so such a compound's gap is typically 0.8 to 1.5 eV too narrow, and can close."], "caution": "Some of these results are doubtful; see the notes after them.", "values": {"electronic_permittivity": 4.77, "refractive_index": 2.18, "principal_refractive_indices": [2.145, 2.203, 2.203], "birefringence": 0.058, "reflectance_below_the_gap": 0.138, "electronic_polarisability_Å3_per_formula_unit": 13.6, "electronic_permittivity_tensor": [[4.85, 0, 0], [0, 4.85, 0], [0, 0, 4.6]], "born_charges_e": [{"site": "Ag", "mean": 1.11, "tensor": [[0.71, 0, 0], [0, 0.71, 0], [0, 0, 1.9]]}, {"site": "In", "mean": 3.14, "tensor": [[3.36, 0, 0], [0, 3.36, 0], [0, 0, 2.71]]}, {"site": "Al", "mean": 3.19, "tensor": [[3.3, 0, 0], [0, 3.3, 0], [0, 0, 2.99]]}, {"site": "O1", "mean": -2.15, "tensor": [[-2.03, 0, 0], [0, -2.03, 0], [0, 0, -2.37]]}, {"site": "O2", "mean": -2.13, "tensor": [[-2.0, 0, 0], [0, -2.0, 0], [0, 0, -2.38]]}]}, "structure": {"cell": {"a": 3.071, "c": 12.557}, "sites": [["Ag", "2d", "1/3", "2/3", 0.2604], ["In", "1a", 0, 0, 0], ["Al", "1b", 0, 0, 0.5], ["O", "2d", "1/3", "2/3", 0.094], ["O", "2d", "1/3", "2/3", 0.4279]], "relaxed_in": "r²SCAN", "starting_structure": "a calculated one from the Open Quantum Materials Database"}, "ground_state": {"method": "r²SCAN", "program": "dft", "energy_above_hull_meV_per_atom": 96, "magnetic_order": "none"}, "notes_on_the_results": {"notes": ["Where the gap without exact exchange is narrow or closed, as it is here, HSE06's electronic permittivity can be far off."]}, "run_times": {"this_property": ["HSE06 single point (8 atoms, 72 k-points): 10 s on 16 vCPUs (AMD EPYC).", "HSE06 DFPT permittivity and Born charges with their ground state (8 atoms, 72 k-points, 72-point k-mesh for the field's response in a reduced basis, 1,024-point k-mesh for the sum of the electric susceptibility, 16-point k-mesh for the exact exchange in that response): 9.6 min on 16 vCPUs (AMD EPYC).", "Together these used 2.6 vCPU-hours."]}}